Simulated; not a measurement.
{"material": "AuGa₂ on ZnTe(110)", "family": "semiconductors under one contact", "design": {"semiconductor": "ZnTe", "face": "(110)", "contact": "AuGa2"}, "name": "AuGa₂ on ZnTe(110)", "semiconductor": "ZnTe", "semiconductor_face": "(110)", "contact": "AuGa2", "contact_structure": "fluorite type", "contact_space_group": "Fm-3m", "spin": "none, so any magnetic order is left out", "terminating_element": null, "segregated_element": null, "method": "Periodic cells of alternating semiconductor and contact, each with two interfaces and its own orientation of the contact, which takes the strain. The learned potential PET-MAD chose each cell's endings and arrangement. Our DFT code then relaxed all but the semiconductor's middle in r²SCAN (PAW, 480 eV). A barrier joins r²SCAN's Fermi level to the bulk's HSE06 band edges through the electrostatic potential in that middle, with spin–orbit coupling in the valence edge. It and the interface energy are means of the cell's two interfaces. The interface energy is against the bulk semiconductor and the strained contact, whose strain energy is the learned potential's, at the chemical potentials given, which are in the middle of any range that is left free, and against the pure element for any added atoms. That with no reservoir has each cell at the potentials that favour it least, of those that the two crystals allow. A relaxation has settled once its forces are under 0.12 eV/Å and the next step promises under 0.03 eV, or once they are under 0.35 eV/Å and two steps have gained under 0.03 eV.", "check_against_measurements": {"summary": "The calculated electron barriers were compared with 84 published values, for cleanly laid metals and a few silicides on 16 semiconductors, and their difference between two semiconductors under one contact was 0.42 eV off (root mean square), or 0.38 eV without two partly finished cases. Diamond, SiC, GaN and ZnO were then set aside, as their barriers had been 0.6 to 1.2 eV off in separate checks of changing the contact, and on the other eleven it was 0.30 eV off, against 0.58 eV for predicting none, with barriers that were 0.16 eV too low on average, and nearly 0.4 eV on ZnS, ZnTe and CdTe. The difference between two contacts on one III–V crystal was worse than predicting none, and so was that between two nitrides or other such compounds on Si or Ge. On Ge, counting a later comparison, six of the seven contacts that were calculated under 0.35 eV measure 0.49 to 0.60. The ordered alloys, InAs, GaSb, AlSb, AlP, BP, BAs, BeTe, CdSe, the polar faces of CdS, compound contacts on any of these but Si and Ge, hole barriers, interface energies and the effect of changing the face are unchecked.", "properties": {"electron barrier": {"bar": "missed, with an error in a change of 0.42 eV, against a bar of 0.40 and 1.50 for predicting no change, once two partly finished cases are counted", "least_change_taken_as_resolved": "0.45 eV"}}, "failed": {"a barrier's change between two contacts on one III–V crystal": "an error in a change of 0.22 eV, against a bar of 0.40 and 0.17 for predicting no change", "a barrier's change between two nitrides or other such compounds on Si or Ge": "an error in a change of 0.36 eV, against a bar of 0.40 and 0.26 for predicting no change"}}, "notes": ["every interface is clean and at 0 K; the search lets the outer 3 to 4 Å of each crystal mix, which for a reactive metal can take up most or all of the contact, as that may be only 11 Å thick", "the search is short and can miss the lowest arrangement, and the barriers have no image lowering or band bending", "the k-mesh is shifted to leave out the zone's centre, so states at a band's very edge aren't sampled; a negative barrier means that the Fermi level lies in the band, and its size is rough", "VASP supplied the band edges' small steps from the k-mesh to the true extrema, and the spin–orbit shift"], "electron_barrier_eV": 1.17, "hole_barrier_eV": 0.79, "hse06_band_gap_eV": 1.96, "interface_energy_J_per_m2": 0.72, "interface_energy_with_no_reservoir_J_per_m2": 0.78, "values_are": "means over the cells", "cells_without_a_result": 0, "barrier_standard_error_eV": 0.2, "barrier_standard_error_is": "from these cells' scatter", "chemical_potentials_against_the_elements_eV": {"Zn": -0.57, "Te": -0.57, "Au": -0.34, "Ga": -0.17}, "cells": [{"contact_face": "(110)", "contact_strains_percent": [0.2, 0.2], "area_angstrom2": 52.9, "formula": "Au14Ga28Te24Zn24", "electron_barrier_eV": 0.87, "hole_barrier_eV": 1.09, "interface_energy_J_per_m2": 0.61, "k_mesh": [4, 4, 1], "largest_force_eV_per_angstrom": 0.055, "relaxation_settled": true, "thickest_mixed_layer_angstrom": 0.0, "contact_atoms": 42, "contact_atoms_over_3.6_angstrom_from_the_semiconductors": 30, "structure_from_the_learned_potential": {"lattice_angstrom": [[4.324, 6.115, 0.0], [-4.324, 6.115, 0.0], [-2.122, 3.039, 41.114]], "species": ["Ga", "Ga", "Ga", "Ga", "Au", "Au", "Ga", "Au", "Au", "Ga", "Ga", "Ga", "Zn", "Zn", "Te", "Te", "Te", "Te", "Zn", "Zn", "Zn", "Zn", "Te", "Te", "Te", "Te", "Zn", "Zn", "Te", "Te", "Zn", "Zn", "Te", "Te", "Zn", "Zn", "Te", "Te", "Zn", "Zn", "Te", "Te", "Zn", "Zn", "Te", "Te", "Zn", "Zn", "Te", "Te", "Zn", "Zn", "Zn", "Zn", "Te", "Te", "Te", "Te", "Zn", "Zn", "Ga", "Ga", "Ga", "Ga", "Au", "Au", "Au", "Au", "Ga", "Ga", "Ga", "Ga", "Ga", "Ga", "Au", "Au", "Ga", "Ga", "Ga", "Ga", "Au", "Au", "Ga", "Ga", "Ga", "Ga", "Au", "Au", "Ga", "Ga"], "cartesian_positions_angstrom": [[-0.024, 12.071, -16.384], [-0.024, 5.957, -16.384], [-0.025, 2.856, -16.224], [-0.025, 8.971, -16.224], [2.138, 7.444, -16.221], [-2.186, 7.444, -16.22], [2.143, 5.812, -14.208], [-0.016, 10.578, -14.166], [-0.016, 4.463, -14.166], [-2.181, 5.812, -14.207], [2.148, 9.087, -14.162], [-2.176, 9.087, -14.162], [-0.004, 12.089, -12.055], [-0.004, 5.974, -12.055], [-2.165, 7.634, -11.817], [2.159, 7.634, -11.818], [-0.002, 10.72, -9.765], [-0.002, 4.605, -9.764], [-2.162, 3.106, -9.644], [2.162, 3.107, -9.644], [-0.0, 6.102, -7.56], [-0.0, 12.217, -7.559], [2.161, 7.629, -7.562], [-2.163, 7.63, -7.562], [0.0, 10.701, -5.405], [0.0, 4.586, -5.405], [2.162, 3.057, -5.405], [-2.162, 3.057, -5.405], [-2.162, 7.643, -3.243], [2.162, 7.643, -3.243], [-4.324, 6.115, -3.243], [0.0, 6.115, -3.243], [0.0, 10.701, -1.081], [0.0, 4.586, -1.081], [-2.162, 9.172, -1.081], [-2.162, 3.057, -1.081], [-2.162, 7.643, 1.081], [2.162, 7.643, 1.081], [-4.324, 6.115, 1.081], [0.0, 6.115, 1.081], [0.0, 10.701, 3.243], [0.0, 4.586, 3.243], [-2.162, 9.172, 3.243], [-2.162, 3.057, 3.243], [-2.162, 7.643, 5.405], [2.162, 7.643, 5.405], [-4.324, 6.115, 5.405], [0.0, 6.115, 5.405], [0.002, 10.684, 7.56], [0.002, 4.569, 7.559], [-2.159, 9.157, 7.562], [2.164, 9.157, 7.562], [0.005, 0.043, 9.642], [0.006, 6.157, 9.642], [-2.158, 7.656, 9.764], [2.165, 7.656, 9.764], [0.002, 4.565, 11.813], [0.002, 10.68, 11.813], [-2.16, 9.02, 12.055], [2.164, 9.021, 12.055], [0.005, 12.131, 14.155], [0.005, 6.017, 14.155], [0.0, 8.854, 14.2], [0.001, 2.739, 14.2], [2.165, 7.509, 14.162], [-2.158, 7.509, 14.162], [0.003, 10.485, 16.214], [0.003, 4.37, 16.214], [2.165, 5.898, 16.215], [-2.159, 5.898, 16.215], [-2.16, 8.999, 16.377], [2.164, 8.999, 16.377], [0.006, 5.866, 18.405], [0.006, 11.981, 18.404], [2.169, 7.379, 18.419], [-2.155, 7.379, 18.419], [0.005, 8.932, 18.411], [0.005, 2.818, 18.411], [2.172, 8.929, 20.553], [-2.152, 8.929, 20.553], [0.01, 4.337, 20.555], [0.01, 10.452, 20.555], [-2.154, 5.851, 20.554], [2.17, 5.851, 20.554], [0.013, 5.866, 22.703], [0.013, 11.981, 22.703], [2.175, 7.378, 22.688], [-2.148, 7.378, 22.688], [0.011, 8.93, 22.698], [0.011, 2.815, 22.698]]}, "structure_relaxed_in_r2scan": {"lattice_angstrom": [[4.324, 6.115, 0.0], [-4.324, 6.115, 0.0], [-2.125, 3.062, 41.125]], "species": ["Ga", "Ga", "Ga", "Ga", "Au", "Au", "Ga", "Au", "Au", "Ga", "Ga", "Ga", "Zn", "Zn", "Te", "Te", "Te", "Te", "Zn", "Zn", "Zn", "Zn", "Te", "Te", "Te", "Te", "Zn", "Zn", "Te", "Te", "Zn", "Zn", "Te", "Te", "Zn", "Zn", "Te", "Te", "Zn", "Zn", "Te", "Te", "Zn", "Zn", "Te", "Te", "Zn", "Zn", "Te", "Te", "Zn", "Zn", "Zn", "Zn", "Te", "Te", "Te", "Te", "Zn", "Zn", "Ga", "Ga", "Ga", "Ga", "Au", "Au", "Au", "Au", "Ga", "Ga", "Ga", "Ga", "Ga", "Ga", "Au", "Au", "Ga", "Ga", "Ga", "Ga", "Au", "Au", "Ga", "Ga", "Ga", "Ga", "Au", "Au", "Ga", "Ga"], "cartesian_positions_angstrom": [[-0.02, 12.103, -16.403], [-0.02, 5.988, -16.403], [-0.02, 2.794, -16.221], [-0.02, 8.908, -16.221], [2.142, 7.428, -16.229], [-2.182, 7.428, -16.229], [2.145, 5.793, -14.21], [-0.017, 10.558, -14.15], [-0.017, 4.443, -14.15], [-2.179, 5.793, -14.21], [2.145, 9.087, -14.166], [-2.179, 9.087, -14.166], [-0.004, 12.109, -12.077], [-0.004, 5.994, -12.077], [-2.165, 7.659, -11.814], [2.159, 7.659, -11.814], [-0.002, 10.729, -9.764], [-0.002, 4.614, -9.764], [-2.164, 3.112, -9.652], [2.16, 3.112, -9.651], [-0.001, 6.105, -7.579], [-0.001, 12.22, -7.579], [2.161, 7.639, -7.552], [-2.163, 7.639, -7.552], [0.0, 10.701, -5.405], [0.0, 4.586, -5.405], [2.162, 3.057, -5.405], [-2.162, 3.057, -5.405], [-2.162, 7.643, -3.243], [2.162, 7.643, -3.243], [-4.324, 6.115, -3.243], [0.0, 6.115, -3.243], [0.0, 10.701, -1.081], [0.0, 4.586, -1.081], [-2.162, 9.172, -1.081], [-2.162, 3.057, -1.081], [-2.162, 7.643, 1.081], [2.162, 7.643, 1.081], [-4.324, 6.115, 1.081], [0.0, 6.115, 1.081], [0.0, 10.701, 3.243], [0.0, 4.586, 3.243], [-2.162, 9.172, 3.243], [-2.162, 3.057, 3.243], [-2.162, 7.643, 5.405], [2.162, 7.643, 5.405], [-4.324, 6.115, 5.405], [0.0, 6.115, 5.405], [0.002, 10.696, 7.551], [0.002, 4.582, 7.551], [-2.16, 9.164, 7.577], [2.164, 9.164, 7.577], [0.005, 0.056, 9.647], [0.005, 6.17, 9.647], [-2.157, 7.673, 9.758], [2.167, 7.673, 9.758], [0.006, 4.596, 11.803], [0.005, 10.711, 11.803], [-2.157, 9.048, 12.07], [2.167, 9.048, 12.07], [0.007, 12.136, 14.156], [0.007, 6.021, 14.156], [0.007, 8.84, 14.198], [0.007, 2.725, 14.198], [2.169, 7.491, 14.138], [-2.155, 7.491, 14.138], [0.008, 10.477, 16.215], [0.008, 4.362, 16.215], [2.17, 5.843, 16.21], [-2.154, 5.843, 16.21], [-2.154, 9.038, 16.391], [2.17, 9.038, 16.391], [0.011, 5.876, 18.417], [0.011, 11.991, 18.416], [2.173, 7.369, 18.437], [-2.151, 7.369, 18.437], [0.01, 8.908, 18.402], [0.01, 2.793, 18.402], [2.175, 8.963, 20.554], [-2.149, 8.963, 20.554], [0.013, 4.306, 20.556], [0.013, 10.421, 20.556], [-2.148, 5.782, 20.557], [2.175, 5.782, 20.557], [0.015, 5.882, 22.692], [0.015, 11.996, 22.692], [2.177, 7.375, 22.675], [-2.147, 7.375, 22.675], [0.015, 8.913, 22.711], [0.015, 2.798, 22.712]]}}, {"contact_face": "(110)", "contact_strains_percent": [0.2, 0.2], "area_angstrom2": 79.3, "formula": "Au21Ga42Te36Zn36", "electron_barrier_eV": 1.1, "hole_barrier_eV": 0.86, "interface_energy_J_per_m2": 0.76, "k_mesh": [4, 4, 1], "largest_force_eV_per_angstrom": 0.05, "relaxation_settled": true, "thickest_mixed_layer_angstrom": 0.0, "contact_atoms": 63, "contact_atoms_over_3.6_angstrom_from_the_semiconductors": 45, "structure_from_the_learned_potential": {"lattice_angstrom": [[4.324, 6.115, 0.0], [-8.647, 6.115, 0.0], [-2.171, -3.046, 41.347]], "species": ["Ga", "Ga", "Au", "Ga", "Ga", "Ga", "Au", "Ga", "Au", "Au", "Ga", "Ga", "Au", "Au", "Ga", "Ga", "Ga", "Ga", "Zn", "Zn", "Te", "Zn", "Te", "Te", "Te", "Te", "Zn", "Te", "Zn", "Zn", "Te", "Zn", "Zn", "Zn", "Te", "Te", "Te", "Te", "Te", "Zn", "Zn", "Zn", "Te", "Te", "Te", "Zn", "Zn", "Zn", "Te", "Te", "Te", "Zn", "Zn", "Zn", "Te", "Te", "Te", "Zn", "Zn", "Zn", "Te", "Te", "Te", "Zn", "Zn", "Zn", "Te", "Te", "Te", "Zn", "Zn", "Zn", "Te", "Te", "Zn", "Zn", "Zn", "Te", "Zn", "Zn", "Te", "Zn", "Te", "Te", "Te", "Te", "Zn", "Te", "Zn", "Zn", "Ga", "Ga", "Ga", "Ga", "Au", "Au", "Ga", "Ga", "Au", "Au", "Ga", "Au", "Ga", "Ga", "Ga", "Au", "Ga", "Ga", "Au", "Au", "Au", "Ga", "Ga", "Ga", "Ga", "Ga", "Ga", "Au", "Au", "Au", "Ga", "Ga", "Ga", "Ga", "Ga", "Ga", "Au", "Au", "Au", "Ga", "Ga", "Ga", "Ga", "Ga", "Ga"], "cartesian_positions_angstrom": [[-4.756, 6.11, -16.444], [-3.241, 11.275, -16.449], [0.366, 5.614, -16.499], [-1.747, 7.18, -16.402], [2.561, 4.146, -16.402], [1.037, 8.163, -16.343], [-6.84, 7.728, -16.377], [-0.403, 3.129, -16.337], [-1.108, 9.704, -16.282], [-3.236, 6.587, -14.429], [-5.201, 8.33, -14.402], [0.257, 1.113, -14.388], [-1.913, 2.58, -14.214], [-4.619, 10.828, -14.21], [-1.023, 5.064, -14.254], [1.696, 5.93, -14.248], [-4.044, 4.126, -14.029], [-2.394, 9.577, -13.915], [-4.374, 5.953, -12.067], [0.05, 6.046, -12.065], [-6.529, 7.596, -11.944], [-4.384, 12.016, -11.915], [-2.121, 7.672, -11.848], [-2.131, 1.533, -11.658], [0.018, 4.62, -9.791], [-4.337, 4.628, -9.757], [-6.516, 9.15, -9.755], [-4.333, 10.637, -9.695], [-2.143, 9.184, -9.646], [-2.16, 3.162, -9.598], [-6.503, 7.639, -7.585], [0.02, 6.096, -7.571], [-4.337, 6.123, -7.556], [-4.328, 12.219, -7.554], [-2.15, 7.614, -7.549], [2.166, 7.64, -7.542], [-4.324, 4.586, -5.405], [-4.324, 10.701, -5.405], [0.0, 4.586, -5.405], [-2.162, 9.172, -5.405], [2.162, 3.057, -5.405], [-2.162, 3.057, -5.405], [-2.162, 7.643, -3.243], [-6.486, 7.643, -3.243], [-2.162, 1.529, -3.243], [-4.324, 6.115, -3.243], [0.0, 0.0, -3.243], [0.0, 6.115, -3.243], [-4.324, 4.586, -1.081], [-4.324, 10.701, -1.081], [0.0, 4.586, -1.081], [-2.162, 9.172, -1.081], [2.162, 3.057, -1.081], [-2.162, 3.057, -1.081], [-2.162, 7.643, 1.081], [-6.486, 7.643, 1.081], [-2.162, 1.529, 1.081], [-4.324, 6.115, 1.081], [0.0, 0.0, 1.081], [0.0, 6.115, 1.081], [-4.324, 4.586, 3.243], [-4.324, 10.701, 3.243], [0.0, 4.586, 3.243], [-2.162, 9.172, 3.243], [2.162, 3.057, 3.243], [-2.162, 3.057, 3.243], [-2.162, 7.643, 5.405], [-6.486, 7.643, 5.405], [-2.162, 1.529, 5.405], [-4.324, 6.115, 5.405], [0.0, 0.0, 5.405], [0.0, 6.115, 5.405], [0.002, 4.578, 7.542], [-4.314, 4.556, 7.548], [-2.176, 9.179, 7.557], [-6.49, 9.16, 7.557], [-2.144, 3.038, 7.572], [-4.342, 10.695, 7.584], [0.001, 6.215, 9.596], [-4.307, 6.122, 9.647], [-6.495, 7.576, 9.697], [-4.352, 12.202, 9.754], [-2.177, 7.677, 9.754], [-2.144, 1.556, 9.786], [0.029, 4.587, 11.657], [-4.284, 4.603, 11.845], [-6.549, 8.952, 11.92], [-4.364, 10.646, 11.942], [-2.109, 2.983, 12.059], [-2.216, 9.002, 12.063], [-4.551, 6.525, 13.907], [-1.882, 7.176, 14.031], [-0.468, 2.854, 14.245], [1.141, 8.111, 14.248], [-6.78, 7.764, 14.21], [0.246, 5.628, 14.216], [2.417, 4.166, 14.383], [-7.357, 5.267, 14.396], [-1.068, 9.637, 14.421], [-3.27, 6.64, 16.284], [1.756, 6.18, 16.337], [-4.678, 10.778, 16.373], [0.395, 1.08, 16.4], [-1.126, 5.101, 16.344], [-3.912, 4.117, 16.4], [-1.799, 2.552, 16.499], [-5.402, 8.212, 16.445], [-2.591, 9.164, 16.437], [0.333, 5.651, 18.487], [-1.119, 9.734, 18.515], [-6.829, 7.687, 18.576], [-3.257, 11.277, 18.541], [-0.33, 3.108, 18.568], [-1.825, 7.167, 18.504], [2.504, 4.135, 18.515], [1.007, 8.198, 18.569], [-4.676, 6.149, 18.504], [-3.241, 6.657, 20.673], [-4.724, 10.769, 20.672], [-1.828, 2.599, 20.673], [1.755, 6.168, 20.674], [-3.991, 4.123, 20.672], [-5.362, 8.216, 20.672], [-1.086, 5.137, 20.674], [-2.564, 9.224, 20.673], [0.319, 1.073, 20.672], [-6.833, 7.696, 22.766], [0.328, 5.662, 22.862], [-1.123, 9.742, 22.83], [-1.831, 7.175, 22.844], [-3.26, 11.286, 22.804], [-0.334, 3.117, 22.779], [-4.679, 6.157, 22.842], [2.498, 4.143, 22.829], [1.005, 8.208, 22.778]]}, "structure_relaxed_in_r2scan": {"lattice_angstrom": [[4.324, 6.115, 0.0], [-8.647, 6.115, 0.0], [-2.155, -3.041, 41.363]], "species": ["Ga", "Ga", "Au", "Ga", "Ga", "Ga", "Au", "Ga", "Au", "Au", "Ga", "Ga", "Au", "Au", "Ga", "Ga", "Ga", "Ga", "Zn", "Zn", "Te", "Zn", "Te", "Te", "Te", "Te", "Zn", "Te", "Zn", "Zn", "Te", "Zn", "Zn", "Zn", "Te", "Te", "Te", "Te", "Te", "Zn", "Zn", "Zn", "Te", "Te", "Te", "Zn", "Zn", "Zn", "Te", "Te", "Te", "Zn", "Zn", "Zn", "Te", "Te", "Te", "Zn", "Zn", "Zn", "Te", "Te", "Te", "Zn", "Zn", "Zn", "Te", "Te", "Te", "Zn", "Zn", "Zn", "Te", "Te", "Zn", "Zn", "Zn", "Te", "Zn", "Zn", "Te", "Zn", "Te", "Te", "Te", "Te", "Zn", "Te", "Zn", "Zn", "Ga", "Ga", "Ga", "Ga", "Au", "Au", "Ga", "Ga", "Au", "Au", "Ga", "Au", "Ga", "Ga", "Ga", "Au", "Ga", "Ga", "Au", "Au", "Au", "Ga", "Ga", "Ga", "Ga", "Ga", "Ga", "Au", "Au", "Au", "Ga", "Ga", "Ga", "Ga", "Ga", "Ga", "Au", "Au", "Au", "Ga", "Ga", "Ga", "Ga", "Ga", "Ga"], "cartesian_positions_angstrom": [[-4.79, 6.119, -16.436], [-3.242, 11.282, -16.464], [0.339, 5.604, -16.539], [-1.75, 7.158, -16.425], [2.53, 4.147, -16.381], [1.016, 8.169, -16.325], [-6.845, 7.731, -16.423], [-0.395, 3.109, -16.304], [-1.133, 9.692, -16.274], [-3.239, 6.581, -14.429], [-5.205, 8.33, -14.416], [0.242, 1.118, -14.399], [-1.909, 2.575, -14.199], [-4.654, 10.843, -14.217], [-1.038, 5.062, -14.264], [1.673, 5.954, -14.269], [-4.051, 4.101, -14.044], [-2.45, 9.529, -13.924], [-4.348, 5.947, -12.07], [0.084, 6.039, -12.097], [-6.495, 7.602, -11.965], [-4.362, 12.017, -11.928], [-2.095, 7.674, -11.832], [-2.104, 1.523, -11.626], [0.022, 4.616, -9.794], [-4.323, 4.624, -9.745], [-6.506, 9.148, -9.774], [-4.317, 10.638, -9.693], [-2.132, 9.185, -9.644], [-2.152, 3.157, -9.596], [-6.498, 7.648, -7.581], [0.027, 6.093, -7.591], [-4.335, 6.131, -7.566], [-4.321, 12.224, -7.568], [-2.142, 7.617, -7.539], [2.171, 7.642, -7.528], [-4.324, 4.586, -5.405], [-4.324, 10.701, -5.405], [0.0, 4.586, -5.405], [-2.162, 9.172, -5.405], [2.162, 3.057, -5.405], [-2.162, 3.057, -5.405], [-2.162, 7.643, -3.243], [-6.486, 7.643, -3.243], [-2.162, 1.529, -3.243], [-4.324, 6.115, -3.243], [0.0, 0.0, -3.243], [0.0, 6.115, -3.243], [-4.324, 4.586, -1.081], [-4.324, 10.701, -1.081], [0.0, 4.586, -1.081], [-2.162, 9.172, -1.081], [2.162, 3.057, -1.081], [-2.162, 3.057, -1.081], [-2.162, 7.643, 1.081], [-6.486, 7.643, 1.081], [-2.162, 1.529, 1.081], [-4.324, 6.115, 1.081], [0.0, 0.0, 1.081], [0.0, 6.115, 1.081], [-4.324, 4.586, 3.243], [-4.324, 10.701, 3.243], [0.0, 4.586, 3.243], [-2.162, 9.172, 3.243], [2.162, 3.057, 3.243], [-2.162, 3.057, 3.243], [-2.162, 7.643, 5.405], [-6.486, 7.643, 5.405], [-2.162, 1.529, 5.405], [-4.324, 6.115, 5.405], [0.0, 0.0, 5.405], [0.0, 6.115, 5.405], [0.009, 4.583, 7.526], [-4.304, 4.558, 7.537], [-2.173, 9.189, 7.565], [-6.483, 9.166, 7.567], [-2.135, 3.036, 7.589], [-4.336, 10.704, 7.579], [0.009, 6.214, 9.59], [-4.294, 6.126, 9.641], [-6.479, 7.579, 9.689], [-4.344, 12.204, 9.77], [-2.162, 7.68, 9.74], [-2.139, 1.556, 9.789], [0.059, 4.58, 11.62], [-4.254, 4.614, 11.827], [-6.522, 8.961, 11.921], [-4.331, 10.657, 11.958], [-2.075, 2.98, 12.088], [-2.186, 9.002, 12.063], [-4.602, 6.48, 13.912], [-1.885, 7.156, 14.034], [-0.484, 2.893, 14.259], [1.128, 8.117, 14.255], [-6.81, 7.784, 14.209], [0.256, 5.63, 14.191], [2.408, 4.175, 14.39], [-7.36, 5.272, 14.405], [-1.072, 9.637, 14.418], [-3.288, 6.636, 16.267], [1.772, 6.169, 16.293], [-4.677, 10.79, 16.41], [0.372, 1.09, 16.372], [-1.141, 5.114, 16.319], [-3.907, 4.104, 16.413], [-1.817, 2.549, 16.529], [-5.397, 8.227, 16.452], [-2.622, 9.178, 16.425], [0.33, 5.674, 18.483], [-1.134, 9.726, 18.536], [-6.834, 7.672, 18.594], [-3.229, 11.26, 18.56], [-0.296, 3.108, 18.555], [-1.845, 7.148, 18.483], [2.465, 4.133, 18.493], [0.977, 8.217, 18.584], [-4.691, 6.16, 18.488], [-3.249, 6.658, 20.676], [-4.763, 10.772, 20.675], [-1.817, 2.6, 20.676], [1.767, 6.18, 20.676], [-3.976, 4.124, 20.675], [-5.333, 8.217, 20.675], [-1.121, 5.153, 20.676], [-2.6, 9.218, 20.676], [0.286, 1.068, 20.676], [-6.834, 7.679, 22.757], [0.327, 5.682, 22.869], [-1.134, 9.733, 22.815], [-1.847, 7.155, 22.869], [-3.229, 11.268, 22.789], [-0.295, 3.115, 22.795], [-4.69, 6.167, 22.865], [2.464, 4.141, 22.858], [0.978, 8.223, 22.769]]}}, {"contact_face": "(100)", "contact_strains_percent": [6.3, 0.2], "area_angstrom2": 79.3, "formula": "Au18Ga32Te36Zn34", "electron_barrier_eV": 1.54, "hole_barrier_eV": 0.42, "interface_energy_J_per_m2": 0.78, "k_mesh": [4, 2, 1], "largest_force_eV_per_angstrom": 0.066, "relaxation_settled": true, "thickest_mixed_layer_angstrom": 0.0, "contact_atoms": 50, "contact_atoms_over_3.6_angstrom_from_the_semiconductors": 31, "structure_from_the_learned_potential": {"lattice_angstrom": [[0.0, 6.115, 0.0], [-12.971, 0.0, 0.0], [2.464, -3.052, 37.762]], "species": ["Au", "Au", "Au", "Au", "Ga", "Ga", "Ga", "Ga", "Ga", "Ga", "Ga", "Ga", "Au", "Au", "Au", "Zn", "Zn", "Te", "Te", "Te", "Te", "Te", "Zn", "Te", "Zn", "Zn", "Zn", "Zn", "Zn", "Te", "Te", "Te", "Te", "Te", "Te", "Zn", "Zn", "Zn", "Te", "Te", "Te", "Zn", "Zn", "Zn", "Te", "Te", "Te", "Zn", "Zn", "Zn", "Te", "Te", "Te", "Zn", "Zn", "Zn", "Te", "Te", "Te", "Zn", "Zn", "Zn", "Te", "Te", "Te", "Zn", "Zn", "Zn", "Te", "Te", "Zn", "Zn", "Te", "Zn", "Zn", "Zn", "Zn", "Te", "Te", "Te", "Te", "Te", "Te", "Zn", "Zn", "Au", "Au", "Au", "Ga", "Ga", "Ga", "Ga", "Ga", "Ga", "Ga", "Ga", "Au", "Au", "Au", "Au", "Ga", "Ga", "Ga", "Ga", "Ga", "Ga", "Ga", "Ga", "Au", "Au", "Au", "Au", "Ga", "Ga", "Ga", "Ga", "Ga", "Ga", "Ga", "Ga"], "cartesian_positions_angstrom": [[-11.812, 0.611, -16.041], [-5.32, 0.608, -15.987], [-2.1, 3.637, -16.034], [-8.556, 3.601, -15.936], [-10.312, 2.204, -14.589], [-6.834, 2.207, -14.566], [-10.186, 5.222, -14.538], [-6.997, 5.246, -14.504], [-0.607, 2.046, -14.538], [-3.471, 5.379, -14.5], [-0.713, 5.393, -14.517], [-3.573, 2.076, -14.491], [-5.145, 3.844, -13.4], [-12.033, 3.817, -13.426], [-8.622, 0.546, -13.138], [-12.942, 5.942, -11.966], [-4.338, 5.946, -11.918], [-2.17, 1.485, -11.868], [-6.37, 1.629, -11.785], [-10.896, 1.613, -11.794], [-8.651, 4.765, -9.924], [-12.966, 4.556, -9.706], [-2.163, 3.038, -9.709], [-4.334, 4.549, -9.678], [-10.676, 3.178, -9.607], [-6.625, 3.184, -9.593], [-8.651, 6.046, -7.628], [-12.959, 6.131, -7.555], [-4.333, 0.026, -7.545], [-2.159, 1.52, -7.56], [-10.788, 1.523, -7.558], [-6.513, 1.521, -7.554], [0.0, 4.586, -5.405], [-8.647, 4.586, -5.405], [-4.324, 4.586, -5.405], [-10.809, 3.057, -5.405], [-6.486, 3.057, -5.405], [-2.162, 3.057, -5.405], [-10.809, 1.529, -3.243], [-6.486, 1.529, -3.243], [-2.162, 1.529, -3.243], [-8.647, 0.0, -3.243], [-4.324, 0.0, -3.243], [0.0, 0.0, -3.243], [-8.647, 4.586, -1.081], [-4.324, 4.586, -1.081], [0.0, 4.586, -1.081], [-6.486, 3.057, -1.081], [-2.162, 3.057, -1.081], [-10.809, 3.057, -1.081], [-6.486, 1.529, 1.081], [-2.162, 1.529, 1.081], [-10.809, 1.529, 1.081], [-4.324, 0.0, 1.081], [0.0, 0.0, 1.081], [-8.647, 0.0, 1.081], [-4.324, 4.586, 3.243], [0.0, 4.586, 3.243], [-8.647, 4.586, 3.243], [-2.162, 3.057, 3.243], [-10.809, 3.057, 3.243], [-6.486, 3.057, 3.243], [-2.162, 1.529, 5.405], [-10.809, 1.529, 5.405], [-6.486, 1.529, 5.405], [0.0, 0.0, 5.405], [-8.647, 0.0, 5.405], [-4.324, 0.0, 5.405], [-8.628, 4.567, 7.539], [-0.0, 4.57, 7.551], [-2.184, 3.084, 7.544], [-10.799, 3.064, 7.561], [-4.355, 4.588, 7.571], [-6.484, 2.985, 7.636], [-8.527, 0.095, 9.588], [-0.009, 6.122, 9.667], [-4.45, 0.113, 9.645], [-2.178, 1.495, 9.675], [-10.801, 1.494, 9.714], [-6.502, 1.679, 9.93], [-8.69, 4.582, 11.717], [-12.946, 4.581, 11.821], [-4.25, 4.612, 11.788], [-2.115, 2.985, 11.85], [-10.769, 2.876, 11.976], [-6.429, 3.373, 12.969], [-9.559, 0.529, 13.397], [-2.538, 1.066, 13.56], [-1.085, 5.246, 14.429], [-11.051, 2.245, 14.492], [-4.201, 5.439, 14.419], [-4.629, 2.278, 14.406], [-0.76, 2.53, 14.52], [-11.154, 4.988, 14.628], [-7.846, 2.037, 14.552], [-7.736, 5.096, 14.587], [-6.056, 0.502, 15.846], [-2.875, 3.71, 15.877], [-12.576, 0.61, 16.04], [-9.331, 3.631, 16.08], [-10.96, 2.112, 17.457], [-7.629, 2.044, 17.385], [-7.688, 5.169, 17.473], [-4.494, 5.158, 17.4], [-4.482, 2.112, 17.315], [-1.306, 2.16, 17.391], [-1.254, 5.187, 17.434], [-10.937, 5.187, 17.515], [-12.62, 3.623, 18.877], [-9.284, 0.638, 18.897], [-6.06, 3.581, 18.848], [-2.909, 0.621, 18.832], [-10.971, 5.193, 20.271], [-7.667, 5.157, 20.277], [-7.672, 2.115, 20.352], [-4.486, 2.098, 20.354], [-4.485, 5.167, 20.281], [-1.274, 5.19, 20.273], [-1.291, 2.118, 20.317], [-10.962, 2.125, 20.333]]}, "structure_relaxed_in_r2scan": {"lattice_angstrom": [[0.0, 6.115, 0.0], [-12.971, 0.0, 0.0], [2.467, -3.135, 37.856]], "species": ["Au", "Au", "Au", "Au", "Ga", "Ga", "Ga", "Ga", "Ga", "Ga", "Ga", "Ga", "Au", "Au", "Au", "Zn", "Zn", "Te", "Te", "Te", "Te", "Te", "Zn", "Te", "Zn", "Zn", "Zn", "Zn", "Zn", "Te", "Te", "Te", "Te", "Te", "Te", "Zn", "Zn", "Zn", "Te", "Te", "Te", "Zn", "Zn", "Zn", "Te", "Te", "Te", "Zn", "Zn", "Zn", "Te", "Te", "Te", "Zn", "Zn", "Zn", "Te", "Te", "Te", "Zn", "Zn", "Zn", "Te", "Te", "Te", "Zn", "Zn", "Zn", "Te", "Te", "Zn", "Zn", "Te", "Zn", "Zn", "Zn", "Zn", "Te", "Te", "Te", "Te", "Te", "Te", "Zn", "Zn", "Au", "Au", "Au", "Ga", "Ga", "Ga", "Ga", "Ga", "Ga", "Ga", "Ga", "Au", "Au", "Au", "Au", "Ga", "Ga", "Ga", "Ga", "Ga", "Ga", "Ga", "Ga", "Au", "Au", "Au", "Au", "Ga", "Ga", "Ga", "Ga", "Ga", "Ga", "Ga", "Ga"], "cartesian_positions_angstrom": [[-11.753, 0.673, -16.217], [-5.282, 0.71, -16.006], [-2.077, 3.748, -15.965], [-8.517, 3.673, -16.054], [-10.264, 2.229, -14.728], [-6.891, 2.214, -14.64], [-10.187, 5.266, -14.653], [-6.987, 5.279, -14.574], [-0.546, 2.035, -14.652], [-3.562, 5.414, -14.507], [-0.53, 5.479, -14.554], [-3.443, 2.066, -14.421], [-5.186, 3.815, -13.394], [-11.959, 3.793, -13.46], [-8.647, 0.625, -13.236], [-12.957, 5.905, -11.975], [-4.361, 5.889, -11.884], [-2.212, 1.405, -11.82], [-6.349, 1.641, -11.811], [-10.968, 1.649, -11.83], [-8.669, 4.729, -9.918], [-12.982, 4.543, -9.699], [-2.19, 3.042, -9.698], [-4.369, 4.529, -9.642], [-10.704, 3.146, -9.597], [-6.648, 3.146, -9.577], [-8.664, 6.024, -7.638], [-12.971, 6.121, -7.564], [-4.341, 0.028, -7.543], [-2.166, 1.515, -7.551], [-10.798, 1.508, -7.546], [-6.528, 1.502, -7.537], [0.0, 4.586, -5.405], [-8.647, 4.586, -5.405], [-4.324, 4.586, -5.405], [-10.809, 3.057, -5.405], [-6.486, 3.057, -5.405], [-2.162, 3.057, -5.405], [-10.809, 1.529, -3.243], [-6.486, 1.529, -3.243], [-2.162, 1.529, -3.243], [-8.647, 0.0, -3.243], [-4.324, 0.0, -3.243], [0.0, 0.0, -3.243], [-8.647, 4.586, -1.081], [-4.324, 4.586, -1.081], [0.0, 4.586, -1.081], [-6.486, 3.057, -1.081], [-2.162, 3.057, -1.081], [-10.809, 3.057, -1.081], [-6.486, 1.529, 1.081], [-2.162, 1.529, 1.081], [-10.809, 1.529, 1.081], [-4.324, 0.0, 1.081], [0.0, 0.0, 1.081], [-8.647, 0.0, 1.081], [-4.324, 4.586, 3.243], [0.0, 4.586, 3.243], [-8.647, 4.586, 3.243], [-2.162, 3.057, 3.243], [-10.809, 3.057, 3.243], [-6.486, 3.057, 3.243], [-2.162, 1.529, 5.405], [-10.809, 1.529, 5.405], [-6.486, 1.529, 5.405], [0.0, 0.0, 5.405], [-8.647, 0.0, 5.405], [-4.324, 0.0, 5.405], [-8.648, 4.549, 7.519], [-0.026, 4.564, 7.551], [-2.205, 3.072, 7.549], [-10.826, 3.062, 7.561], [-4.376, 4.568, 7.555], [-6.504, 2.966, 7.638], [-8.574, 0.067, 9.562], [-0.047, 6.122, 9.669], [-4.506, 0.07, 9.63], [-2.237, 1.464, 9.665], [-10.84, 1.484, 9.691], [-6.545, 1.642, 9.907], [-8.794, 4.613, 11.726], [-13.009, 4.527, 11.821], [-4.357, 4.569, 11.803], [-2.191, 2.989, 11.781], [-10.801, 2.815, 11.978], [-6.543, 3.439, 13.077], [-9.563, 0.551, 13.425], [-2.486, 1.223, 13.672], [-1.005, 5.304, 14.4], [-10.955, 2.338, 14.52], [-4.155, 5.523, 14.362], [-4.699, 2.334, 14.473], [-0.636, 2.626, 14.605], [-11.095, 5.002, 14.724], [-7.866, 2.02, 14.663], [-7.784, 5.15, 14.664], [-6.016, 0.491, 15.896], [-2.844, 3.776, 15.794], [-12.528, 0.633, 16.04], [-9.322, 3.667, 16.193], [-10.969, 2.122, 17.502], [-7.583, 2.076, 17.404], [-7.644, 5.171, 17.508], [-4.408, 5.181, 17.393], [-4.382, 2.13, 17.296], [-1.278, 2.198, 17.387], [-1.214, 5.187, 17.438], [-10.964, 5.221, 17.588], [-12.636, 3.615, 18.927], [-9.266, 0.677, 18.921], [-5.945, 3.573, 18.846], [-2.831, 0.651, 18.857], [-10.978, 5.219, 20.307], [-7.625, 5.165, 20.261], [-7.581, 2.127, 20.352], [-4.408, 2.11, 20.415], [-4.395, 5.159, 20.301], [-1.219, 5.222, 20.352], [-1.256, 2.117, 20.4], [-10.991, 2.113, 20.384]]}}], "notes_on_the_results": {"notes": ["the search could add or remove atoms at the chemical potentials given, as if from a reservoir, and the interface energy includes what that gained; had the two crystals been their only source, with pure elements left over, the same cells would give 0.78 J/m², or less if those elements reacted in turn", "the calculated gap is 0.2 to 0.4 eV narrower than the measured one"]}, "run_times": ["structure search with the learned potential PET-MAD, 3 runs (90 to 135 atoms): 839 to 960 s each on 16 vCPUs (AMD EPYC).", "r²SCAN relaxation in our DFT code, 3 runs (90 to 135 atoms): 87 to 215 s each on 16 vCPUs (AMD EPYC, Intel Xeon).", "r²SCAN single point in our DFT code (90 atoms): 530 s on 16 vCPUs (AMD EPYC).", "r²SCAN single point in our DFT code (135 atoms): 212 s on 60 vCPUs (AMD EPYC).", "r²SCAN single point in our DFT code (120 atoms): 108 s on 16 vCPUs (AMD EPYC)."]}